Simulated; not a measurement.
{"formula": "Ca2Mg2Cu3", "space_group": "C2/m", "property": "orbital make-up of the electronic states", "method": {"name": "r²SCAN, with Löwdin's projections of the states", "program": "our DFT code", "known_error": "In our tests on 61 crystals, our DFT code and VASP agreed within 0.05 eV on a centre and 1 point on a share nine times in ten, but another choice of orbitals often changes a share by 10 to 60% of itself, and typically moves a centre by 0.1 eV, or by 0.3 for an early metal's d and 0.7 for a metal's p."}, "notes": ["Our DFT code projects the states on free atoms' orbitals, made orthogonal by Löwdin's method, and our own script averages over energy, so counts and shares are approximate.", "A shell's centre is the mean energy of the middle 80% of its filled states, over all its element's atoms, and its marks are the means around their 10% and 90% points. Its count includes its share of the bonds, so a formally empty shell has one too.", "Energies are from the Fermi level, and states are counted down to −12 eV. A shell may have gaps between its marks, so its centre is a mean and needn't be a level. Weight in a distant band can pull a mark far out, and the centre too.", "Densities of states are of both spins, and are converged to about 5%, except beside narrow peaks and in dips. Those at the Fermi level are averaged over about 0.1 eV, so beside a steep edge they take in its tail.", "The empty d shell of Ca is projected on for the shares, and not for the counts.", "The d shell of Ca is wide enough to take in part of the neighbours' states, so its weight at the Fermi level can be too high."], "caution": "Some of these results are doubtful; see the notes after them.", "values": {"filled_shells": {"Cu 3d": {"electrons_per_atom": 9.9, "centre_eV": -3.11, "lower_mark_eV": -3.7, "upper_mark_eV": -2.5}}, "states_at_the_fermi_level_per_eV_per_atom": 0.48, "mean_states_per_eV_per_atom_in_ranges_from_the_fermi_level": {"−1.5 to 0 eV": 0.41, "−0.3 to 0 eV": 0.45, "0 to 0.3 eV": 0.51, "0 to 1.5 eV": 0.54}, "shares_at_the_fermi_level_percent": {"Ca 3d": 34, "Cu 3d": 6, "the rest": 60}, "states_at_the_fermi_level_per_eV_per_atom_of_its_element": {"Ca 3d": 0.57, "Cu 3d": 0.062}}, "structure": {"cell": {"a": 15.829, "b": 4.283, "c": 11.951, "beta": 131.02}, "sites": [["Ca", "4i", 0.0496, 0, 0.3661], ["Ca", "4i", 0.3113, 0, 0.2492], ["Mg", "4i", 0.3303, 0, 0.7133], ["Mg", "4i", 0.4114, 0, 0.0326], ["Cu", "4i", 0.0727, 0, 0.1291], ["Cu", "4i", 0.1977, 0, 0.9382], ["Cu", "4i", 0.2608, 0, 0.4479]], "relaxed_in": "r²SCAN", "starting_structure": "a calculated one from the Alexandria database"}, "ground_state": {"method": "r²SCAN", "program": "our DFT code", "energy_above_hull_meV_per_atom": 72, "magnetic_order": "none"}, "notes_on_the_results": {"notes": ["Within 1.5 eV of the Fermi level the density of states, per eV and atom and averaged over about 0.1 eV, is highest (0.58) at +1.00 eV. Within 1.5 eV of the Fermi level it is lowest (0.34) at −1.25 eV.", "The rest of the states lies in shells that aren't named, such as most elements' outer s, or in no orbital, as between the atoms. At the Fermi level it is so large that the named shells are a poor description. Most metals' empty p shells aren't projected on, so their neighbours' counts and shares take in part of that weight."]}, "run_times": {"this_property": ["Our DFT code, r²SCAN single point with density of states, 2 runs (14 atoms, 9×9×9 k-mesh, 16×16×16 k-mesh for the density of states): 2.5 to 20 min each on 16 vCPUs.", "Of these, the runs added for the analysis of the shells (methods run: r²SCAN) used 5.4 vCPU-hours.", "Of these, the runs added for the analysis of the Fermi level (methods run: r²SCAN) used 41 vCPU-minutes.", "A calculation may also rest on runs that weren't added for it."]}}